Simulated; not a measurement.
{"material": "amorphous SiO₂/largely crystalline HfO₂ with an oxide layer of Pr, at 10.9×10¹⁴ cations/cm²", "family": "thinner and thicker dipole layers between amorphous silica and largely crystalline hafnia", "design": {"dopant": "Pr", "codopant": null, "share": 50, "cations": 12}, "added_cations_1e14_per_cm2": {"Pr": 10.88}, "method": "Learned potentials made this structure. NEP89 quenched the two films, and PET-MAD relaxed them, and then, with every mass set to 25 u, melted the middle of the stack at 5000 K, held it at 3200 K for 4.5 ps, cooled it to 1400 K in 9 ps and then to 100 K, and relaxed it. r²SCAN in our DFT code at 500 eV (PAW, Γ point, dipole correction) then relaxed it for up to 12 steps, towards 0.12 eV/Å. Atoms tagged 0 stayed where the potentials put them, and those tagged 2 moved as one body. The undoped stacks' and crystalline oxides' values were calculated beforehand in our DFT code, with the same PAW files. A threshold shift is the vacuum step of a blank, which is the same stack with a layer of HfO₂, less this stack's. The learned potential is poor for open 4f shells, so it melted La in place of Pr, and only the DFT relaxation tells the two apart. There Pr is trivalent, with its 4f electrons held in the core, so their levels are left out of the gap. The blank's layer has as many cations as this one. What HSE06 adds to the blank is taken from a blank with eight. No cell was tested for whether bonds still join the silica to the hafnia.", "check_against_measurements": "At this dose the method failed its check. With La, Al and Y, mean shifts from the blank were 0.37 V off, where predicting no shift gives 0.29, though the three came out in the measured order. From the stack with no layer, which wasn't the check's zero, they were 0.20 V off. The measured values were interpolated or scaled from other doses, and the other elements and quantities are unchecked at this one. No measured shift was compared for Pr.", "limits": "There is no silicon channel, gate metal or fixed charge, and the layer was put at the interface by hand. The potentials have no explicit long-range electrostatics. PET-MAD's energies favour large dipoles more than r²SCAN's do, so it probably exaggerates differences between layers. The slab's free faces can set its gap. The melt's height is fixed by an assumed volume for each oxide, which the added thickness mostly repeats.", "note": "This is one small glass. Its step scatters from glass to glass by 0.6 to 1.2 V, depending on the layer, so only the mean of many is a prediction. A state's shares are as our DFT code divides it among the atoms, and another division would give other shares.", "caution": "Some of these results are doubtful; see the notes after them.", "zero_of_the_shifts": "The blank only adds HfO₂ to HfO₂, which should shift nothing, yet its vacuum step lies 0.41 ± 0.05 V from that of the stack with no layer, for an unknown cause. So the zero of these shifts is unsure by about that much, and those from the blank were mostly more negative than the measured ones.", "threshold_shift_of_all_cells_V": {"mean": -0.858, "standard_error": 0.08, "cells": 127, "mean_from_the_stack_with_no_layer": -0.445}, "r2SCAN": {"vacuum_step_hafnia_less_silica_eV": -1.196, "slab_gap_eV": 4.065, "highest_filled_state_shares": {"Si": 0.01, "O": 0.95, "Hf": 0.01, "Pr": 0.04}, "lowest_empty_state_shares": {"Si": 0.0, "O": 0.43, "Hf": 0.57, "Pr": 0.0}, "threshold_shift_V": -0.119, "largest_force_left_eV_per_angstrom": 0.45, "dopants": {"Pr": {"effective_coordination_number": 5.45, "oxygen_bond_angstrom": 2.412, "share_of_its_oxygens_on_Si": 0.44, "share_of_its_oxygens_on_Hf": 0.46}}, "Si_O_Si_bridges": 41, "oxygens_on_one_Si": 14, "O_O_bonds": 0}, "structure_from_the_learned_potentials": {"cell_angstrom": [10.5, 10.5, 31.0], "elements": "Si Si Si Si O Si O O O O O O O O Si O Si O O O O Si Si O Si O Si Si O Si O Si O O Si O O Si Si O Si O O O Si O Si O O O O O O O O Si O O O Si O O O O O O Si O O O Si O O O O Hf Hf Hf O O Hf O Hf O Hf O O Hf O O Hf Hf O O Hf Hf O O Hf Hf O O O O Hf O O Hf O Hf O O Hf O O O O O O O Hf O O O O Hf Hf O O O O O Hf Hf O O O O O O O O Hf Hf O Pr Pr O Pr O O Pr O O Pr O O O O Pr O Pr O O O Pr Pr Pr O O O Pr O Pr", "tags": "101101010100101010011001100100000010100100011100110111110010110101011110122222222111122111122121111111221112212121212212111211212211122212122222111111111111111111111111111111", "positions_angstrom": [[6.309, 4.809, 14.214], [0.029, 0.477, 6.281], [5.267, 10.015, 11.879], [1.409, 1.002, 9.896], [0.359, 4.674, 5.642], [10.129, 3.429, 10.737], [9.82, 3.483, 7.664], [8.398, 0.748, 12.087], [0.684, 6.24, 7.852], [7.711, 4.735, 13.444], [0.181, 1.954, 5.63], [3.672, 9.9, 7.933], [10.344, 6.588, 12.878], [10.15, 7.222, 5.653], [4.589, 3.848, 9.628], [7.643, 7.976, 5.731], [10.359, 6.021, 9.237], [6.54, 6.491, 7.529], [8.519, 3.264, 5.361], [6.693, 9.227, 11.764], [1.334, 8.678, 12.13], [5.299, 6.483, 8.541], [2.772, 0.63, 7.332], [5.531, 0.788, 12.904], [8.16, 9.821, 11.403], [7.267, 3.893, 7.583], [9.726, 9.904, 8.802], [5.958, 0.575, 14.605], [4.418, 3.445, 8.032], [9.18, 8.419, 6.158], [9.658, 9.838, 5.482], [4.358, 3.107, 6.462], [4.987, 6.878, 5.45], [2.139, 1.494, 8.56], [7.617, 2.829, 15.943], [1.559, 10.446, 6.49], [0.357, 4.742, 10.148], [0.732, 6.16, 6.222], [6.57, 6.749, 5.941], [5.281, 8.028, 9.072], [3.713, 6.039, 6.113], [9.44, 8.628, 7.776], [3.912, 6.239, 7.717], [5.527, 2.875, 10.547], [4.198, 9.195, 9.326], [6.582, 9.633, 14.862], [8.556, 4.02, 8.538], [9.779, 0.637, 7.726], [4.011, 9.233, 12.548], [10.441, 7.303, 10.24], [2.232, 6.563, 5.72], [0.211, 2.04, 10.195], [5.384, 5.324, 9.649], [5.594, 6.252, 14.479], [8.581, 3.358, 10.036], [10.5, 7.733, 11.821], [7.074, 5.351, 5.29], [8.817, 5.601, 8.861], [2.147, 1.82, 16.985], [9.993, 3.36, 6.053], [7.311, 2.358, 17.461], [4.872, 10.321, 10.324], [3.708, 4.437, 5.765], [0.606, 10.065, 9.65], [3.584, 1.677, 6.373], [3.155, 6.821, 12.53], [7.146, 3.866, 5.959], [3.192, 3.906, 10.418], [3.053, 8.445, 10.224], [8.468, 9.901, 9.818], [2.902, 8.235, 11.836], [5.812, 2.971, 5.728], [10.303, 2.778, 21.297], [0.723, 6.588, 25.657], [7.726, 6.588, 25.65], [4.226, 10.469, 24.179], [5.975, 2.634, 25.28], [7.725, 10.471, 24.181], [5.975, 4.104, 23.887], [9.477, 6.633, 23.694], [9.474, 2.633, 25.286], [5.26, 3.832, 13.429], [4.196, 9.294, 20.211], [0.805, 8.053, 21.633], [0.823, 9.344, 19.911], [5.976, 6.632, 23.694], [9.476, 4.104, 23.896], [6.94, 3.746, 18.945], [4.864, 3.369, 18.601], [4.083, 5.353, 22.069], [3.48, 6.276, 14.478], [7.726, 5.219, 24.177], [7.721, 3.781, 25.707], [2.652, 5.543, 19.856], [0.726, 5.221, 24.182], [9.516, 4.571, 21.211], [2.302, 2.828, 20.138], [7.698, 0.301, 22.082], [3.956, 4.086, 20.289], [2.592, 1.398, 21.513], [9.051, 4.103, 19.274], [4.356, 2.601, 21.632], [2.472, 1.384, 23.697], [2.474, 9.357, 23.896], [9.528, 0.994, 21.398], [0.82, 0.295, 22.018], [0.129, 10.021, 14.792], [0.723, 10.471, 24.183], [5.977, 1.381, 23.697], [5.954, 6.492, 21.588], [2.471, 6.635, 23.699], [2.564, 0.082, 19.945], [4.225, 5.22, 24.178], [5.842, 5.081, 20.207], [4.227, 6.586, 25.652], [7.891, 8.272, 17.275], [9.474, 9.356, 23.891], [4.226, 3.779, 25.705], [4.177, 0.083, 22.028], [5.976, 9.353, 23.89], [6.003, 1.377, 21.558], [7.291, 2.593, 20.648], [7.276, 7.901, 21.06], [0.724, 1.339, 25.657], [9.602, 6.434, 20.28], [9.258, 7.618, 21.755], [2.475, 2.633, 25.283], [10.213, 0.721, 19.456], [7.724, 9.03, 25.707], [0.722, 9.031, 25.708], [9.373, 9.344, 20.727], [0.841, 4.971, 17.483], [2.407, 6.726, 21.49], [2.474, 7.884, 25.284], [4.226, 9.028, 25.706], [0.725, 3.781, 25.71], [5.247, 8.397, 18.721], [7.725, 1.338, 25.656], [4.355, 7.8, 21.543], [4.224, 1.337, 25.652], [2.475, 4.106, 23.894], [9.474, 1.384, 23.7], [5.975, 7.882, 25.28], [9.474, 7.882, 25.28], [5.722, 0.211, 19.958], [8.831, 8.615, 15.013], [7.526, 9.49, 19.156], [9.143, 3.242, 15.732], [5.883, 7.038, 16.922], [6.503, 4.062, 15.685], [9.998, 3.279, 12.323], [7.174, 2.806, 12.089], [9.283, 8.842, 12.114], [2.539, 8.088, 19.803], [0.311, 0.705, 12.841], [0.736, 5.356, 22.058], [7.86, 5.454, 22.095], [3.941, 5.571, 16.529], [0.395, 8.359, 18.257], [3.893, 3.198, 16.407], [7.146, 5.482, 17.917], [9.345, 6.224, 17.899], [9.428, 6.561, 15.592], [2.239, 0.941, 11.251], [7.152, 1.729, 14.772], [10.286, 4.82, 14.369], [3.322, 2.921, 12.428], [2.236, 6.752, 17.769], [2.807, 7.817, 15.519], [4.637, 1.015, 15.42], [2.068, 1.486, 13.953], [2.311, 10.461, 15.624], [2.433, 4.604, 14.324], [0.585, 2.759, 18.469]]}, "structure_after_r2SCAN": {"cell_angstrom": [10.5, 10.5, 31.0], "elements": "Si Si Si Si O Si O O O O O O O O Si O Si O O O O Si Si O Si O Si Si O Si O Si O O Si O O Si Si O Si O O O Si O Si O O O O O O O O Si O O O Si O O O O O O Si O O O Si O O O O Hf Hf Hf O O Hf O Hf O Hf O O Hf O O Hf Hf O O Hf Hf O O Hf Hf O O O O Hf O O Hf O Hf O O Hf O O O O O O O Hf O O O O Hf Hf O O O O O Hf Hf O O O O O O O O Hf Hf O Pr Pr O Pr O O Pr O O Pr O O O O Pr O Pr O O O Pr Pr Pr O O O Pr O Pr", "tags": "101101010100101010011001100100000010100100011100110111110010110101011110122222222111122111122121111111221112212121212212111211212211122212122222111111111111111111111111111111", "positions_angstrom": [[6.158, 4.614, 14.266], [0.029, 0.477, 6.281], [5.216, 9.974, 11.816], [1.414, 1.006, 9.886], [0.359, 4.674, 5.642], [10.076, 3.422, 10.752], [9.82, 3.483, 7.664], [8.358, 0.633, 12.14], [0.684, 6.24, 7.852], [7.58, 4.546, 13.519], [0.181, 1.954, 5.63], [3.672, 9.9, 7.933], [10.511, 6.429, 12.74], [10.15, 7.222, 5.653], [4.56, 3.863, 9.622], [7.643, 7.976, 5.731], [10.359, 6.01, 9.235], [6.54, 6.491, 7.529], [8.519, 3.264, 5.361], [6.646, 9.18, 11.737], [1.272, 8.715, 12.067], [5.299, 6.483, 8.541], [2.772, 0.63, 7.332], [5.425, 0.783, 12.811], [8.134, 9.731, 11.39], [7.267, 3.893, 7.583], [9.726, 9.904, 8.802], [5.654, 0.518, 14.506], [4.418, 3.445, 8.032], [9.18, 8.419, 6.158], [9.658, 9.838, 5.482], [4.358, 3.107, 6.462], [4.987, 6.878, 5.45], [2.139, 1.494, 8.56], [7.454, 2.562, 15.936], [1.559, 10.446, 6.49], [0.318, 4.719, 10.152], [0.732, 6.16, 6.222], [6.57, 6.749, 5.941], [5.281, 8.023, 9.077], [3.713, 6.039, 6.113], [9.44, 8.628, 7.776], [3.912, 6.239, 7.717], [5.464, 2.882, 10.566], [4.188, 9.186, 9.298], [6.119, 9.504, 14.675], [8.556, 4.02, 8.538], [9.779, 0.637, 7.726], [3.961, 9.196, 12.458], [10.435, 7.317, 10.192], [2.232, 6.563, 5.72], [0.219, 2.042, 10.242], [5.387, 5.32, 9.638], [5.373, 6.036, 14.35], [8.548, 3.33, 10.029], [10.499, 7.669, 11.794], [7.074, 5.351, 5.29], [8.817, 5.601, 8.861], [1.697, 2.035, 16.711], [9.993, 3.36, 6.053], [7.069, 2.126, 17.44], [4.872, 10.322, 10.269], [3.708, 4.437, 5.765], [0.589, 10.083, 9.66], [3.584, 1.677, 6.373], [3.059, 6.802, 12.345], [7.146, 3.866, 5.959], [3.134, 3.938, 10.34], [2.989, 8.476, 10.133], [8.459, 9.89, 9.813], [2.828, 8.247, 11.734], [5.812, 2.971, 5.728], [9.779, 3.075, 20.595], [0.21, 6.894, 25.075], [7.213, 6.893, 25.068], [3.713, 10.775, 23.597], [5.462, 2.939, 24.698], [7.212, 10.777, 23.599], [5.462, 4.41, 23.305], [8.964, 6.938, 23.112], [8.961, 2.939, 24.704], [5.213, 3.531, 13.498], [3.704, 9.628, 19.703], [0.296, 8.34, 21.059], [0.334, 9.602, 19.324], [5.464, 6.937, 23.112], [8.963, 4.41, 23.314], [6.404, 4.114, 18.334], [4.433, 3.528, 18.128], [3.581, 5.649, 21.488], [3.3, 6.255, 14.278], [7.213, 5.524, 23.595], [7.208, 4.087, 25.125], [2.117, 5.793, 19.315], [0.213, 5.526, 23.6], [8.95, 4.865, 20.624], [1.81, 3.118, 19.561], [7.199, 0.655, 21.474], [3.46, 4.366, 19.74], [2.088, 1.699, 20.935], [8.516, 4.471, 18.665], [3.82, 2.925, 21.104], [1.959, 1.69, 23.115], [1.961, 9.663, 23.314], [9.057, 1.281, 20.833], [0.324, 0.598, 21.461], [-0.018, 10.108, 14.61], [0.21, 10.777, 23.601], [5.464, 1.687, 23.115], [5.453, 6.82, 20.998], [1.958, 6.941, 23.117], [2.047, 0.352, 19.391], [3.712, 5.525, 23.596], [5.325, 5.423, 19.592], [3.714, 6.892, 25.071], [7.528, 8.654, 16.916], [8.961, 9.661, 23.309], [3.713, 4.084, 25.123], [3.656, 0.399, 21.478], [5.463, 9.659, 23.308], [5.522, 1.792, 20.992], [6.758, 3.1, 20.174], [6.755, 8.25, 20.515], [0.212, 1.644, 25.076], [9.12, 6.736, 19.752], [8.727, 7.935, 21.196], [1.962, 2.939, 24.701], [9.706, 0.97, 18.875], [7.211, 9.335, 25.125], [0.209, 9.337, 25.126], [8.88, 9.649, 20.151], [0.252, 5.29, 16.739], [1.895, 7.016, 20.925], [1.961, 8.189, 24.702], [3.713, 9.334, 25.125], [0.212, 4.087, 25.128], [4.749, 8.838, 18.165], [7.212, 1.644, 25.074], [3.851, 8.103, 20.998], [3.711, 1.642, 25.07], [1.962, 4.411, 23.312], [8.962, 1.69, 23.118], [5.463, 8.187, 24.698], [8.961, 8.188, 24.698], [5.174, 0.6, 19.454], [8.517, 8.956, 14.796], [7.052, 10.062, 18.635], [8.976, 3.004, 15.73], [5.426, 7.596, 16.386], [6.364, 3.855, 15.761], [9.86, 3.233, 12.328], [7.13, 2.69, 12.091], [9.207, 8.698, 12.098], [2.065, 8.359, 19.257], [0.303, 0.729, 12.69], [0.206, 5.622, 21.488], [7.328, 5.787, 21.522], [3.529, 5.652, 16.292], [0.006, 8.643, 17.624], [3.437, 3.248, 15.949], [6.61, 5.879, 17.346], [8.802, 6.598, 17.425], [8.853, 6.8, 15.09], [2.271, 0.915, 11.215], [7.0, 1.468, 14.762], [9.971, 4.896, 14.35], [3.301, 2.865, 12.318], [1.8, 6.931, 17.287], [2.814, 7.977, 15.288], [4.382, 1.011, 15.329], [1.989, 1.572, 13.89], [2.004, 10.535, 15.593], [2.409, 4.503, 14.067], [-0.025, 3.014, 17.929]]}, "notes_on_the_results": {"known_limit": "Where our DFT code holds a lanthanide's 4f shell in the core, it uses pslibrary's PAW files with an added f projector. That projector was set by agreement with VASP, so a repeat in VASP isn't wholly independent. "}, "run_times": ["melt and quench of 2 cells with the learned potential PET-MAD, 64 runs (174 atoms): 2,315 to 6,805 s each on 4 vCPUs (AMD EPYC, Intel Xeon).", "r²SCAN relaxation in our DFT code, 128 runs (174 atoms): 188 to 1,014 s each on 16 vCPUs (AMD EPYC, Intel Xeon).", "HSE06 single point in our DFT code, 4 runs (174 atoms): 614 to 946 s each on 16 vCPUs (AMD EPYC, Intel Xeon)."]}